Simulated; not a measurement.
{"formula": "YMg3Co8", "space_group": "R3m", "property": "orbital make-up of the electronic states", "method": {"name": "r²SCAN, with Löwdin's projections of the states", "program": "our DFT code", "known_error": "In our tests on 61 crystals, our DFT code and VASP agreed within 0.05 eV on a centre and 1 point on a share nine times in ten, but another choice of orbitals often changes a share by 10 to 60% of itself, and typically moves a centre by 0.1 eV, or by 0.3 for an early metal's d and 0.7 for a metal's p."}, "notes": ["Our DFT code projects the states on free atoms' orbitals, made orthogonal by Löwdin's method, and our own script averages over energy, so counts and shares are approximate.", "A shell's centre is the mean energy of the middle 80% of its filled states, over all its element's atoms, and its marks are the means around their 10% and 90% points. Its count includes its share of the bonds, so a formally empty shell has one too.", "Energies are from the Fermi level, and states are counted down to −12 eV, or −17 for Y 4d. A shell may have gaps between its marks, so its centre is a mean and needn't be a level. Weight in a distant band can pull a mark far out, and the centre too.", "Densities of states are of both spins, and are converged to about 5%, except beside narrow peaks and in dips. Those at the Fermi level are averaged over about 0.1 eV, so beside a steep edge they take in its tail.", "The rest of the states lies in shells that aren't named, such as most elements' outer s, or in no orbital, as between the atoms. Most metals' empty p shells aren't projected on, so their neighbours' counts and shares take in part of that weight.", "The d shell of Y is wide enough to take in part of the neighbours' states, so its weight in the filled states and at the Fermi level can be too high.", "The remaining notes are on the crystal's structure and ground state.", "r²SCAN puts the magnetic metals Cr, Fe and Co too low in energy beside many of their compounds, so one that has been made can seem unstable, most of all where that element is among its competing phases.", "r²SCAN can give a metal moments that are too large, or that the real one lacks, and can choose the wrong order."], "structure": {"cell": {"a": 4.908, "c": 23.99}, "sites": [["Y", "3a", 0, 0, 0], ["Mg", "3a", 0, 0, 0.1287], ["Mg", "3a", 0, 0, 0.4995], ["Mg", "3a", 0, 0, 0.6207], ["Co", "3a", 0, 0, 0.312], ["Co", "3a", 0, 0, 0.8139], ["Co", "9b", 0.1655, 0.8345, 0.3982], ["Co", "9b", 0.1685, 0.8315, 0.8946]], "relaxed_in": "r²SCAN", "starting_structure": "a calculated one from the Alexandria database"}, "values": {"filled_shells": {"Y 4d": {"electrons_per_atom": 2.7, "centre_eV": -2.57, "lower_mark_eV": -4.9, "upper_mark_eV": -0.6}, "Co 3d": {"electrons_per_atom": 7.8, "centre_eV": -2.63, "lower_mark_eV": -4.3, "upper_mark_eV": -0.9}}, "states_at_the_fermi_level_per_eV_per_atom": 0.78, "mean_states_per_eV_per_atom_in_ranges_from_the_fermi_level": {"−1.5 to 0 eV": 0.85, "−0.3 to 0 eV": 0.65, "0 to 0.3 eV": 0.91, "0 to 1.5 eV": 0.9}, "shares_at_the_fermi_level_percent": {"Co 3d": 80, "Y 4d": 4, "the rest": 16}, "states_at_the_fermi_level_per_eV_per_atom_of_its_element": {"Y 4d": 0.39, "Co 3d": 0.94}}, "ground_state": {"method": "r²SCAN", "program": "our DFT code", "energy_above_hull_meV_per_atom": 28, "magnetic_order": "ferromagnetic"}, "notes_on_the_results": {"notes": ["Within 1.5 eV of the Fermi level the density of states, per eV and atom and averaged over about 0.1 eV, is highest (1.38) at +0.80 eV. It stays above half of that from +0.63 to +1.33 eV. Within 1.5 eV of the Fermi level it is lowest (0.62) at the upper end of that range."]}, "run_times": {"this_property": ["Our DFT code, r²SCAN single point with density of states (12 atoms, 9×9×9 k-mesh, 16×16×16 k-mesh for the density of states, spin-polarised): 3.1 min on 16 vCPUs (AMD EPYC)."]}}